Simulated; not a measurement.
{"formula": "Pd8Au2P", "space_group": "Immm", "property": "Bader charges", "method": {"name": "r²SCAN, with Bader's analysis of the density", "program": "our DFT code", "known_error": "In our tests on over 100 crystals, our DFT code's and VASP's mean charges of an element differed by 0.01 e in the median, and by about 0.3 e at most, in perchlorates, where our DFT code's match a calculation with all the electrons."}, "notes": ["A Bader charge is not an oxidation state: in a salt it's usually smaller, and in an alloy it also counts how the atoms share the space.", "Our own script averages the atoms' charges, and gives any maximum of the density on a bond between two like atoms of a non-metal or metalloid to those atoms.", "Electrons between the atoms, as in an electride, count as an atom's unless the density has a maximum there.", "The values leave out spin–orbit coupling."], "structure": {"cell": {"a": 4.578, "b": 5.654, "c": 13.239}, "sites": [["Pd", "4g", 0, 0.2449, 0], ["Pd", "4i", 0, 0, 0.187], ["Pd", "8l", 0, 0.245, 0.3718], ["Au", "4j", 0.5, 0, 0.3142], ["P", "2b", 0, 0.5, 0.5]], "relaxed_in": "r²SCAN", "starting_structure": "a calculated one from the Alexandria database"}, "values": {"mean_charges_e": {"Pd": 0.01, "Au": -0.2, "P": 0.34}, "mean_basin_volumes_Å3": {"Pd": 15.6, "Au": 17.7, "P": 11.5}}, "ground_state": {"method": "r²SCAN", "program": "our DFT code", "energy_above_hull_meV_per_atom": 45, "magnetic_order": "none"}, "run_times": {"this_property": ["Our DFT code, r²SCAN single point with Bader charges (11 atoms, 540 k-points): 91 s on 4 vCPUs (Intel Xeon)."]}}